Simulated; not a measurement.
{"series": "A molecule parts over two of the surface's atoms (the proton's relay: none; the surface: bare GaP(110); the atoms to which its halves are drawn: Ga and P)", "what_changes": "the etchant", "about": "These values are gathered from the members' own records, and the series may have further members that aren't given here. A pair of members is compared in the methods that have both. The methods disagree on it if two put it in opposite orders, each by more than any stated margin, and it's otherwise too close to tell if one is within that margin. Signs are counted likewise. A percentage is null where the mean size is within the margin. Agreement between methods doesn't show that they're right.", "quantities": [{"quantity": "the adsorption energy, in eV", "methods_and_checks": ["Plane-wave PAW DFT on slabs in the DFT code, with no zero-point terms. A learned potential proposed the structures, r²SCAN+rVV10 converged them, and any other method is a single point on those. This sort of step hasn't been checked against measurements. Where 17 saddles from the same search were set against experiments, mostly for small molecules on silicon and metals, r²SCAN+rVV10's energy from the gas was off by 0.38 eV on average (70% of their mean size), and too low in 16. RPBE has no dispersion term, so can put a state that dispersion binds, as it does a large adsorbed molecule, far too high. The methods' agreement is therefore also counted without it."], "members": [{"member": "HBr", "r²SCAN+rVV10": -0.43, "HSE06-D3(BJ)": -0.5, "rev-vdW-DF2": -0.36, "RPBE": 0.06, "ωB97M-V": -0.44}, {"member": "HCl", "r²SCAN+rVV10": -0.36, "HSE06-D3(BJ)": -0.39, "rev-vdW-DF2": -0.29, "RPBE": 0.07, "ωB97M-V": -0.37}, {"member": "HF", "r²SCAN+rVV10": -0.67, "HSE06-D3(BJ)": -0.58, "rev-vdW-DF2": -0.56, "RPBE": -0.27, "ωB97M-V": -0.59}], "agreement": {"margin": 0.03, "all methods but RPBE": {"on_each_member's_sign": {"agree": 3, "disagree": 0}, "on_each_pair's_order": {"agree": 3, "disagree": 0}}, "all methods": {"on_each_member's_sign": {"agree": 1, "disagree": 2}, "on_each_pair's_order": {"agree": 2, "disagree": 0, "too_close_to_tell": 1}}, "HSE06-D3(BJ) against r²SCAN+rVV10": {"on_each_member's_sign": {"agree": 3, "disagree": 0}, "on_each_pair's_order": {"agree": 3, "disagree": 0}, "mean_difference": -0.00333, "mean_absolute_difference_as_percent_of_the_mean_size": 13.0, "mean_absolute_difference_in_changes_between_members_as_percent_of_their_mean_size": 51.6}, "rev-vdW-DF2 against r²SCAN+rVV10": {"on_each_member's_sign": {"agree": 3, "disagree": 0}, "on_each_pair's_order": {"agree": 3, "disagree": 0}, "mean_difference": 0.0833, "mean_absolute_difference_as_percent_of_the_mean_size": 17.1, "mean_absolute_difference_in_changes_between_members_as_percent_of_their_mean_size": 12.9}, "ωB97M-V against r²SCAN+rVV10": {"on_each_member's_sign": {"agree": 3, "disagree": 0}, "on_each_pair's_order": {"agree": 3, "disagree": 0}, "mean_difference": 0.02, "mean_absolute_difference_as_percent_of_the_mean_size": 6.8, "mean_absolute_difference_in_changes_between_members_as_percent_of_their_mean_size": 29.0}, "RPBE against r²SCAN+rVV10": {"on_each_member's_sign": {"agree": 1, "disagree": 2}, "on_each_pair's_order": {"agree": 2, "disagree": 0, "too_close_to_tell": 1}, "mean_difference": 0.44, "mean_absolute_difference_as_percent_of_the_mean_size": 90.4, "mean_absolute_difference_in_changes_between_members_as_percent_of_their_mean_size": 29.0}}}, {"quantity": "the reaction energy, in eV", "methods_and_checks": ["Plane-wave PAW DFT on slabs in the DFT code, with no zero-point terms. A learned potential proposed the structures, r²SCAN+rVV10 converged them, and any other method is a single point on those. This sort of step hasn't been checked against measurements. Where 17 saddles from the same search were set against experiments, mostly for small molecules on silicon and metals, r²SCAN+rVV10's energy from the gas was off by 0.38 eV on average (70% of their mean size), and too low in 16. RPBE has no dispersion term, so can put a state that dispersion binds, as it does a large adsorbed molecule, far too high. The methods' agreement is therefore also counted without it."], "members": [{"member": "HBr", "note": "Its path ends as Br (on 1 Ga) + H (on 1 P). It's to the lowest product found, which is at another bond or site than the path. The path's own is -1.55 eV in r²SCAN+rVV10.", "r²SCAN+rVV10": -1.74, "HSE06-D3(BJ)": -1.83, "rev-vdW-DF2": -1.55, "RPBE": -1.1, "ωB97M-V": -1.74}, {"member": "HCl", "note": "Its path ends as Cl (on 1 Ga) + H (on 1 P). It's to the lowest product found, which is at another bond or site than the path. The path's own is -1.40 eV in r²SCAN+rVV10.", "r²SCAN+rVV10": -1.6, "HSE06-D3(BJ)": -1.63, "rev-vdW-DF2": -1.42, "RPBE": -1.0, "ωB97M-V": -1.59}, {"member": "HF", "note": "Its path ends as F (on 1 Ga) + H (on 1 P). It's to the lowest product found, which is at another bond or site than the path. The path's own is -1.04 eV in r²SCAN+rVV10.", "r²SCAN+rVV10": -1.26, "HSE06-D3(BJ)": -1.12, "rev-vdW-DF2": -1.07, "RPBE": -0.79, "ωB97M-V": -1.19}], "agreement": {"margin": 0.03, "all methods but RPBE": {"on_each_member's_sign": {"agree": 3, "disagree": 0}, "on_each_pair's_order": {"agree": 3, "disagree": 0}}, "all methods": {"on_each_member's_sign": {"agree": 3, "disagree": 0}, "on_each_pair's_order": {"agree": 3, "disagree": 0}}, "HSE06-D3(BJ) against r²SCAN+rVV10": {"on_each_member's_sign": {"agree": 3, "disagree": 0}, "on_each_pair's_order": {"agree": 3, "disagree": 0}, "mean_difference": 0.00667, "mean_absolute_difference_as_percent_of_the_mean_size": 5.7, "mean_absolute_difference_in_changes_between_members_as_percent_of_their_mean_size": 47.9}, "rev-vdW-DF2 against r²SCAN+rVV10": {"on_each_member's_sign": {"agree": 3, "disagree": 0}, "on_each_pair's_order": {"agree": 3, "disagree": 0}, "mean_difference": 0.187, "mean_absolute_difference_as_percent_of_the_mean_size": 12.2, "mean_absolute_difference_in_changes_between_members_as_percent_of_their_mean_size": 2.1}, "ωB97M-V against r²SCAN+rVV10": {"on_each_member's_sign": {"agree": 3, "disagree": 0}, "on_each_pair's_order": {"agree": 3, "disagree": 0}, "mean_difference": 0.0267, "mean_absolute_difference_as_percent_of_the_mean_size": 1.7, "mean_absolute_difference_in_changes_between_members_as_percent_of_their_mean_size": 14.6}, "RPBE against r²SCAN+rVV10": {"on_each_member's_sign": {"agree": 3, "disagree": 0}, "on_each_pair's_order": {"agree": 3, "disagree": 0}, "mean_difference": 0.57, "mean_absolute_difference_as_percent_of_the_mean_size": 37.2, "mean_absolute_difference_in_changes_between_members_as_percent_of_their_mean_size": 35.4}}}]}